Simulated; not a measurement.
{"material": "amorphous Si₉₅K₅ oxide", "family": "silicate glasses and oxynitrides", "design": {"base": "Si", "second": "K", "second_percent": 5, "third": null, "third_percent": 0, "fourth": null, "fourth_percent": 0, "nitrogen": 0}, "nominal_atomic_percent": {"K": 1.71, "O": 65.81, "Si": 32.48}, "method": "One cell of this glass, which learned potentials quenched from the melt and DFT then relaxed. One cell's values scatter about the glass's. Springs kept the hot anions from pairing. So fast a quench leaves more disorder than a real glass has, and the composition may really crystallise or unmix. VASP then calculated the cells in r²SCAN+rVV10 at one k-point, without spin. A cell counts as relaxed if no force is over 0.15 eV/Å. A learned potential proposes how the ions follow a strain or a field, and directions in which it slides are pinned. That can leave one cell's modulus a fifth too high. The moduli are Voigt's averages, an upper bound. Neighbours are counted within 1.32 times the cation's usual distance to its three nearest anions, and their means are over the cations. The mean bond length averages each kind of bond's median. The formation energy is from the elements' crystals and molecules, whose runs had their own cutoff and k-meshes, with no correction. The electrons' responses are plain r²SCAN's. The spectrum is of independent electrons on a finer mesh, with the empty bands raised by HSE06's shift. Tauc's line is fitted where α is 30,000 to 200,000 per cm, and no gap is given where it ends well below the cells' lowest transitions. The index is at 633 nm, from ε∞ in a finite field, with that spectrum's dispersion.", "check_against_measurements": {"summary": "Against measurements on dense films and bulk glasses of oxides and oxynitrides, this method's mean error, and its root-mean-square error in a change, were: density 1% low and 5% (45 cases); Young's modulus 18% low and 21% (29 cases); index 1% high and 3% (34 cases); dielectric constant κ 3% low and 37% (76 cases); Tauc gap 13% low and 23% (31 cases, and 1 with no value). Over amorphous materials of all sorts, they were 1% high and 2% for 50 bond lengths, and 1% high and 13% for 53 coordination numbers. No formation energy or thermal conductivity was compared.", "properties": {"density": {"bar": "met", "least_change_taken_as_resolved": "12%"}, "Young's modulus": {"bar": "missed, with an error in a change of 21% (23% among films), against a bar of 11% and 64% for predicting no change", "least_change_taken_as_resolved": "26%"}, "refractive index": {"bar": "missed, with an error in a change of 4.1% among films, against a bar of 3.5% and 19% for predicting no change", "least_change_taken_as_resolved": "7%"}, "dielectric constant κ": {"bar": "missed, with an error in a change of 37% (45% among films), against a bar of 15% and 90% for predicting no change", "least_change_taken_as_resolved": "57%"}, "Tauc gap": {"bar": "missed, with an error in a change of 23%, against a bar of 9% and 39% for predicting no change", "least_change_taken_as_resolved": "26%"}, "mean bond length": {"bar": "missed, with an error in a change of 2.7% among films, against a bar of 2% and 22% for predicting no change", "least_change_taken_as_resolved": "4%"}, "mean coordination number": {"bar": "missed, with an error in a change of 13% (15% among films), against a bar of 10% and 69% for predicting no change", "least_change_taken_as_resolved": "17%"}}}, "atoms_in_the_cell": {"K": 2, "O": 67, "Si": 33}, "density_g_per_cm3": 2.138, "youngs_modulus_gpa": 59.395, "mean_coordination": 4.143, "mean_bond_length_angstrom": 1.745, "formation_energy_ev_per_atom": -2.979, "static_dielectric_constant": 4.077, "refractive_index": 1.445, "tauc_gap_ev": 7.881, "bulk_modulus_gpa": 37.323, "shear_modulus_gpa": 24.051, "electronic_dielectric_constant": 2.067, "hse06_gap_between_levels_at_gamma_ev": 5.396, "failures": [], "structure_from_the_learned_potential": {"cubic_cell_side_angstrom": 11.737, "positions_angstrom": {"K": [[3.72, 2.906, 7.155], [5.542, 1.891, 0.746]], "O": [[3.148, 2.418, 4.79], [3.066, 7.01, 10.09], [7.821, 9.35, 3.968], [9.413, 7.285, 4.068], [10.37, 6.971, 9.346], [10.72, 4.779, 1.299], [7.916, 6.712, 8.609], [8.981, 10.685, 1.984], [3.167, 2.691, 2.082], [6.125, 0.181, 5.008], [1.755, 0.74, 3.173], [2.005, 3.367, 11.584], [8.135, 7.777, 10.951], [8.137, 7.971, 6.251], [1.456, 8.146, 0.125], [2.369, 0.026, 10.312], [11.678, 6.314, 3.226], [11.658, 0.069, 9.371], [2.203, 9.294, 4.264], [1.99, 0.467, 7.748], [10.565, 4.777, 8.018], [7.934, 11.535, 6.912], [5.694, 1.026, 7.502], [3.488, 10.56, 6.19], [0.194, 4.741, 10.176], [2.554, 9.809, 8.562], [10.876, 3.262, 5.932], [9.497, 10.529, 8.87], [8.64, 6.499, 1.451], [3.983, 8.006, 5.595], [7.368, 2.261, 5.89], [11.654, 8.224, 5.047], [3.459, 6.269, 7.533], [4.99, 5.605, 5.54], [0.933, 10.143, 6.43], [3.796, 7.365, 0.91], [11.646, 3.649, 3.423], [10.897, 5.873, 5.714], [11.243, 0.312, 1.847], [9.127, 5.417, 10.889], [4.98, 5.819, 2.864], [7.293, 9.323, 8.298], [10.857, 7.13, 0.195], [1.219, 2.342, 9.366], [5.791, 7.395, 7.361], [8.614, 4.57, 6.12], [1.008, 6.462, 8.431], [2.609, 4.547, 9.252], [7.2, 0.011, 9.404], [4.746, 9.944, 3.973], [1.636, 4.904, 1.892], [11.185, 9.503, 1.207], [11.099, 1.267, 4.284], [4.05, 4.76, 0.731], [4.729, 11.084, 9.296], [6.184, 6.457, 0.572], [3.561, 9.436, 10.994], [6.772, 4.265, 4.199], [5.282, 1.876, 10.022], [11.728, 10.592, 3.948], [9.107, 3.037, 4.033], [6.831, 6.939, 4.222], [10.01, 11.301, 11.378], [7.199, 8.761, 1.468], [6.511, 11.118, 2.506], [4.368, 0.708, 3.058], [11.371, 9.33, 10.362]], "Si": [[4.559, 6.833, 6.511], [0.222, 0.32, 3.304], [1.487, 3.739, 10.121], [11.643, 8.52, 0.013], [1.368, 0.748, 9.243], [5.408, 11.395, 3.673], [7.987, 10.793, 8.374], [7.298, 7.864, 7.632], [0.128, 4.909, 2.455], [0.75, 9.573, 4.917], [6.787, 0.808, 6.329], [9.862, 5.906, 0.551], [10.631, 10.734, 9.986], [7.508, 7.391, 0.685], [7.642, 9.957, 2.474], [7.932, 3.515, 5.059], [2.547, 6.128, 8.843], [10.683, 2.793, 4.392], [4.76, 6.118, 1.282], [2.238, 10.681, 7.219], [3.337, 10.526, 9.824], [8.047, 7.899, 4.642], [3.627, 9.449, 5.0], [10.209, 4.634, 6.469], [10.348, 10.896, 1.173], [3.076, 1.705, 3.423], [11.394, 5.759, 9.001], [2.978, 7.981, 11.393], [8.858, 6.727, 9.914], [10.913, 6.926, 4.505], [5.893, 5.632, 4.186], [5.701, 0.674, 9.14], [2.715, 3.926, 1.181]]}}, "structure_relaxed_by_dft": {"cubic_cell_side_angstrom": 11.728, "positions_angstrom": {"K": [[3.697, 2.906, 7.169], [5.545, 1.842, 0.734]], "O": [[3.178, 2.422, 4.8], [3.073, 7.001, 10.1], [7.819, 9.354, 3.974], [9.401, 7.277, 4.055], [10.366, 6.97, 9.344], [10.717, 4.76, 1.298], [7.917, 6.705, 8.599], [8.977, 10.701, 1.993], [3.178, 2.692, 2.088], [6.126, 0.169, 4.991], [1.751, 0.762, 3.187], [2.012, 3.35, 11.58], [8.138, 7.769, 10.947], [8.14, 7.971, 6.25], [1.452, 8.14, 0.126], [2.37, 0.029, 10.298], [11.669, 6.299, 3.224], [11.651, 0.061, 9.352], [2.198, 9.286, 4.255], [1.994, 0.474, 7.736], [10.563, 4.777, 8.021], [7.926, 11.522, 6.902], [5.681, 1.022, 7.476], [3.486, 10.547, 6.181], [0.198, 4.742, 10.185], [2.531, 9.797, 8.551], [10.879, 3.263, 5.932], [9.478, 10.524, 8.866], [8.634, 6.476, 1.453], [3.971, 7.991, 5.592], [7.373, 2.25, 5.869], [11.638, 8.221, 5.038], [3.462, 6.265, 7.542], [4.979, 5.594, 5.535], [0.927, 10.154, 6.409], [3.791, 7.369, 0.926], [11.657, 3.634, 3.42], [10.878, 5.872, 5.709], [11.244, 0.333, 1.834], [9.124, 5.405, 10.877], [4.975, 5.816, 2.863], [7.278, 9.316, 8.299], [10.849, 7.119, 0.201], [1.206, 2.344, 9.361], [5.791, 7.384, 7.348], [8.605, 4.56, 6.131], [1.014, 6.46, 8.436], [2.612, 4.542, 9.258], [7.174, 0.02, 9.391], [4.743, 9.92, 3.963], [1.645, 4.904, 1.885], [11.166, 9.5, 1.208], [11.073, 1.258, 4.284], [4.051, 4.763, 0.721], [4.718, 11.058, 9.252], [6.178, 6.46, 0.571], [3.559, 9.434, 10.985], [6.772, 4.267, 4.192], [5.221, 1.87, 9.989], [11.717, 10.584, 3.924], [9.111, 3.059, 4.026], [6.818, 6.942, 4.227], [10.004, 11.298, 11.366], [7.213, 8.755, 1.477], [6.499, 11.106, 2.494], [4.353, 0.696, 3.059], [11.349, 9.317, 10.353]], "Si": [[4.553, 6.822, 6.509], [0.22, 0.329, 3.3], [1.488, 3.733, 10.123], [11.629, 8.513, 0.017], [1.365, 0.75, 9.231], [5.398, 11.375, 3.663], [7.97, 10.786, 8.368], [7.295, 7.858, 7.627], [0.137, 4.897, 2.452], [0.74, 9.568, 4.901], [6.782, 0.803, 6.311], [9.859, 5.89, 0.551], [10.619, 10.724, 9.973], [7.509, 7.384, 0.691], [7.645, 9.958, 2.477], [7.929, 3.518, 5.056], [2.554, 6.124, 8.851], [10.685, 2.792, 4.393], [4.757, 6.118, 1.282], [2.232, 10.675, 7.205], [3.33, 10.513, 9.806], [8.043, 7.897, 4.641], [3.621, 9.433, 4.993], [10.203, 4.632, 6.472], [10.342, 10.901, 1.173], [3.082, 1.711, 3.431], [11.39, 5.759, 9.005], [2.976, 7.981, 11.395], [8.853, 6.717, 9.906], [10.901, 6.921, 4.497], [5.886, 5.631, 4.185], [5.672, 0.67, 9.113], [2.725, 3.922, 1.181]]}}, "run_times": ["melt and quench on the learned potential PET-MAD-S 1.6 (with VASP's single points, to correct its pressure), 4 runs (99 to 102 atoms): 3,650 to 4,857 s each on 4 vCPUs (Intel Xeon).", "r²SCAN+rVV10 relaxation in VASP, 6 runs (99 to 102 atoms): 294 to 1,036 s each on 16 vCPUs (AMD EPYC, Intel Xeon).", "r²SCAN response to a field in VASP, 4 runs (99 to 102 atoms): 827 to 2,275 s each on 16 vCPUs (AMD EPYC, Intel Xeon).", "r²SCAN+rVV10 force constants in VASP, 4 runs (99 to 102 atoms): 546 to 1,060 s each on 16 vCPUs (AMD EPYC, Intel Xeon).", "r²SCAN+rVV10 elastic constants in VASP, 6 runs (99 to 102 atoms): 602 to 1,216 s each on 16 vCPUs (AMD EPYC, Intel Xeon).", "HSE06 levels in VASP, 4 runs (99 to 102 atoms): 137 to 209 s each on 16 vCPUs (AMD EPYC, Intel Xeon).", "r²SCAN optical spectrum in VASP, 4 runs (99 to 102 atoms): 379 to 1,182 s each on 16 vCPUs (AMD EPYC, Intel Xeon).", "melt and quench on the learned potential PET-MAD-S 1.6, 2 runs (99 atoms): 3,939 to 9,451 s each on 4 vCPUs (AMD EPYC, Intel Xeon).", "r²SCAN response to a field in VASP (again, by damped steps, as the Born charges had missed their sum rule) (99 atoms): 2,559 s on 16 vCPUs (AMD EPYC)."]}